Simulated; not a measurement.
{"formula": "Co2NiGe", "space_group": "I4/mmm", "property": "magnetocrystalline anisotropy and orbital moments", "method": {"name": "r²SCAN with spin–orbit coupling, in the projected form, by second variation, summed by tetrahedra", "program": "dft", "known_error": "On 20 ferromagnetic metals in our tests, given their measured structures and orders, it had the measured easy direction for 16 and the anisotropy constant within a factor of two for 10, but another order can reverse its sign. r²SCAN has no unique form for spins that can tilt. On 60 random magnets with small cells, in the DFT code but with smearing, older PAW data and coarser k-meshes, the spin–orbit part in its multicollinear form, which we trust less, differed from the projected form's by a median of 21%, and had the other sign for 6. In the projected form, second variation came within 10% of self-consistent runs for 56 of the 58 of those that had both."}, "notes": ["The anisotropy is for 0 K, and includes the dipolar energy. We haven't tested the orbital moments against measurements.", "The remaining notes are on the crystal's structure and ground state.", "r²SCAN puts the magnetic metals Cr, Fe and Co too low in energy beside many of their compounds, so one that has been made can seem unstable, most of all where that element is among its competing phases.", "r²SCAN can give a metal moments that are too large, or that the real one lacks, and can choose the wrong order."], "caution": "Some of these results are doubtful; see the notes after them.", "structure": {"cell": {"a": 3.523, "c": 7.315}, "sites": [["Co", "4d", 0, 0.5, 0.25], ["Ni", "2a", 0, 0, 0], ["Ge", "2b", 0, 0, 0.5]], "relaxed_in": "r²SCAN", "starting_structure": "a calculated one from the Alexandria database"}, "values": {"anisotropy_constant_MJ_per_m3": -0.096, "anisotropy_energy_meV_per_magnetic_atom": -0.0091, "easy_plane_at_right_angles_to": "c", "direction_is_clear_of_the_k_point_error": true, "field_that_turns_it_out_of_the_plane_T": 0.26, "spin_magnetisation_T": 0.91, "orbital_moments_μB": {"spins along c": {"Co": 0.069, "Ni": 0.022}, "spins along a": {"Co": 0.072, "Ni": 0.033}}}, "ground_state": {"method": "r²SCAN", "program": "dft", "energy_above_hull_meV_per_atom": 109, "magnetic_order": "ferromagnetic", "kind_of_order_is_decided_in_this_method": false}, "notes_on_the_results": {"notes": ["Spin–orbit coupling is added to the collinear state by second variation. In r²SCAN the spin moments within atomic spheres are Co 1.66, Ni 0.52, Ge −0.05 μB. The magnetic atoms are taken to be those of Co and Ni.", "The spins lie in the plane at right angles to c. Along c they cost 0.0091 meV per magnetic atom more, so K = −0.096 MJ/m³, to within about 0.043 from the k-points and how they are summed.", "In meV per magnetic atom, the energy along a less that along c is made of +0.0016 from spin–orbit coupling in second variation with smearing, −0.0002 from removing the smearing and −0.0105 from the dipolar fields between the atoms (without a sample's shape). Half the change in each element's spin–orbit energy is Co −0.0584, Ni +0.0843, Ge −0.0193. That splits what two elements cause together equally between them, and would add up to the first part if second order were exact.", "Orbital moments are means over a site's atoms, projected on orthogonalised (Löwdin) atomic orbitals, in second variation, and positive where parallel to the atom's spin.", "As a magnet it has no easy axis, and so no magnetic hardness.", "The elements' parts nearly cancel, so second variation may be far off a self-consistent result.", "The dipolar part is summed over the spin density of the run without spin–orbit coupling. It leaves out each atom's field on itself, taking an atom to be all the points that lie nearest to it. With touching spheres as the atoms, it would be −0.0103 meV per magnetic atom, in place of −0.0105.", "In its projected form, r²SCAN sees the spin density only along the direction that is being tested, so a tilt of the spins away from that direction has no exchange field.", "By the DFT code's own check, second variation's spin–orbit part may be off even in sign, through terms of higher order in the coupling or too coarse a k-mesh.", "The finest k-mesh has 6,912 points. The directions' energies are summed on it by tetrahedra, which have no smearing but converge more slowly with the k-mesh. The density, the spin and orbital moments and the elements' shares have a Gaussian smearing of 0.1 eV. The PAW data and the cutoff, of 561 eV, are the defaults of the DFT code.", "The remaining notes are on the crystal's structure and ground state.", "Another structure of this formula, one built by analogy with a form of Co₂FeGe, in space group Fm-3m, lies 14 meV per atom below the crystal.", "The magnetic order is undecided, since the lowest states are too close to rank with confidence."]}, "run_times": {"this_property": ["r²SCAN single point (4 atoms, 864 k-points, spin-polarised): 50 s on 4 vCPUs (Intel Xeon).", "NumPy and SciPy, dipolar sum over the spin density: 4 s on 4 vCPUs (Intel Xeon).", "r²SCAN single point with force-theorem magnetic anisotropy, continued from the converged state (4 atoms, 864 k-points, 6,912-point k-mesh for the non-self-consistent bands, spin-polarised): 4.9 min on 4 vCPUs (Intel Xeon).", "Together these used 23 vCPU-minutes."]}}